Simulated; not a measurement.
{"formula": "Tb2Sn2O7", "space_group": "Fd-3m", "property": "relaxed structure and formation energy", "method": {"name": "r²SCAN", "program": "our DFT code", "known_error": "On compounds of trivalent lanthanides with 4f in the core in our tests, it missed measured volumes by 1.5% and five formation enthalpies by 0.1 eV per atom on average. Its competing phases and elements may have used any of our builds. Put on one zero, their energies agreed within 0.13 meV per atom in nine of ten, but about one magnetic run in fifty ended in another state."}, "notes": ["A learned potential took the relaxation's first steps, and DFT finished it. No distortion of lower symmetry was looked for, except any that an order of spins or orbitals brings, so the crystal may be unstable against one.", "The values with spin–orbit coupling rest on a further run, with no atom moved. All the others leave it out.", "The hull is built from a list of measured and predicted phases of these elements, in the same method. Most of those were relaxed by a learned potential and then loosely by DFT, which in a few left the potential's cell as it was.", "A label such as O1 counts that element's sites, in the structure's order.", "Our list of phases has no other structure of this formula, so none was compared.", "Tb is calculated as trivalent, with its 4f electrons held in the core, so their moment and levels are left out. Its PAW file is pslibrary's, regenerated with an added f projector that was set by agreement with VASP.", "Holding 4f in the core leaves false steps in formation energy from one lanthanide to the next. In our tests against measurement, and relative to La₂O₃, the sesquioxides in plain r²SCAN are bound too weakly by 0.4 eV for each Pr, 0.25 for Nd and 0.1 for Sm, and too strongly by up to 0.1 for Tb to Er and 0.2 for Tm. Gd's and Lu's, with 4f in the valence, are 0.15 and 0.2 too weak on that scale. The steps are smaller in alloys. The energy above the hull mostly cancels these steps. A frozen 4f shell overstates the lanthanides' contraction. In our r²SCAN tests against measured cells, insulators' volumes were typically 2% too large with Pr or Nd and 1 to 2% too small with Dy to Tm, against 0.5% too large with Y, La or Lu. Tb's filled 4f level can really lie above the anions' bands, and narrow the gap greatly. Tb₂O₃'s measured optical gap is 3.8 eV (quoted by Gillen et al., arXiv:1208.0503), while in our test HSE06 gave 5.1 with Tb's 4f shell frozen.", "The gap in r²SCAN is usually too narrow, unless a real 4f level lies inside it.", "Its values with spin–orbit coupling are our DFT code's without it, plus the changes that VASP finds in r²SCAN, since our DFT code can't add it with our PAW files that hold 4f electrons in the core."], "values": {"formation_energy_eV_per_atom": -2.861, "energy_above_hull_meV_per_atom": 0, "band_gap_eV": 3.61, "gap_is_direct": true, "least_direct_gap_eV": 3.61, "density_g_per_cm3": 7.84, "volume_Å3_per_atom": 12.84, "magnetic_order_without_4f_moments": "none", "formation_energy_with_spin_orbit_eV_per_atom": -2.852, "band_gap_with_spin_orbit_eV": 3.6, "least_direct_gap_with_spin_orbit_eV": 3.6, "dimensions_of_bonding": 3, "is_polar": false, "nearest_neighbours_Å": {"Sn–O": 2.05, "Tb–O": 2.26}, "neighbours": {"Tb": "8 O (2 at 2.26 and 6 at 2.50 Å) [distorted TbO₈ cube]", "Sn": "6 O at 2.05 Å [SnO₆ octahedron, angles 81 to 99°]", "O1": "4 Tb at 2.26 Å", "O2": "2 Sn at 2.05 Å (127° apart) and 2 Tb at 2.50 Å"}, "shortest_distances_of_other_pairs_Å": {"Tb–Tb": 3.68, "Tb–Sn": 3.68, "Sn–Sn": 3.68}, "lowest_mixture_of_other_formulas": [{"formula": "SnO2", "space_group": "P4_2/mnm", "share_of_atoms": 0.545, "formation_energy_eV_per_atom": -1.869, "structure_is_from": "the Materials Project"}, {"formula": "Tb2O3", "space_group": "Ia-3", "share_of_atoms": 0.455, "formation_energy_eV_per_atom": -3.871, "structure_is_from": "the Materials Project"}], "energy_above_that_mixture_meV_per_atom": -82}, "structure": {"origin_choice": 2, "cell": {"a": 10.417}, "sites": [["Tb", "16c", 0, 0, 0], ["Sn", "16d", 0.5, 0.5, 0.5], ["O", "8a", 0.125, 0.125, 0.125], ["O", "48f", 0.4128, 0.125, 0.125]], "relaxed_in": "r²SCAN", "before_relaxation": {"source": "a calculated one from the Materials Project", "space_group": "Fd-3m", "origin_choice": 2, "cell": {"a": 10.422}, "sites": [["Tb", "16c", 0, 0, 0], ["Sn", "16d", 0.5, 0.5, 0.5], ["O", "8a", 0.125, 0.125, 0.125], ["O", "48f", 0.4125, 0.125, 0.125]]}}, "measured": ["The measured magnetic order is ferromagnetic, a non-collinear ordered spin ice, with k = 0, at 0.1 K, by neutron diffraction, on a powder (Mirebeau et al., arXiv:cond-mat/0503377, 2005). The calculation holds the 4f electrons of Tb in the core, and so leaves out their moments.", "The measured net moment is 4.4 μB per formula unit, the net moment of a non-collinear order, at 0.1 K, by neutron diffraction, on a powder (Mirebeau et al., arXiv:cond-mat/0503377, 2005). The calculation holds the 4f electrons of Tb in the core, and so leaves out their moments.", "The measured ordered moment of its Tb atoms is 5.9 ± 0.1 μB, at 0.1 K, by neutron diffraction, on a powder (Mirebeau et al., arXiv:cond-mat/0503377, 2005). The calculation holds the 4f electrons of Tb in the core, and so leaves out their moments.", "The measured Curie temperature is 0.87 K, by neutron diffraction (quoted by Petit et al., arXiv:1109.1960, 2011). The calculation holds the 4f electrons of Tb in the core, and so leaves out their moments.", "The measured Weiss temperature is about −12 K, from the inverse susceptibility (quoted by Gardner et al., arXiv:0906.3661, 2009). The calculation holds the 4f electrons of Tb in the core, and so leaves out their moments.", "The measured effective moment of the f ion is 9.8 μB, fitted above 40 K, from the inverse susceptibility (quoted by Gardner et al., arXiv:0906.3661, 2009).", "A real order can be non-collinear, or repeat over a longer distance than any of the few arrangements that are calculated.", "A measured moment includes the orbital part, which a calculation without spin–orbit coupling leaves out."], "notes_on_the_results": {"notes": ["Through its 8 O, Tb shares edges with 6 Tb and 6 Sn. Through its 6 O, Sn shares edges with 6 Tb, and corners with 6 Sn (Sn–O–Sn 127°).", "The formation energy is relative to hcp Tb (taken without spin, though weak 5d moments would lower that metal by about 20 meV per atom in r²SCAN with 4f frozen), grey Sn and O₂ molecules.", "The relaxed crystal is itself among the listed phases, one from the Materials Project, and the Materials Project or the COD lists a sample in its space group.", "No moments survive from a start with parallel spins.", "The band gap is direct, at Γ.", "In VASP's r²SCAN, the gap with spin–orbit coupling is 3.60 eV, against 3.61 eV without it."]}, "run_times": {"relaxation_and_ground_state": ["The learned potential PET-OMat, first guess at the structure, which DFT may not use (22 atoms): 13 s on 4 vCPUs (AMD EPYC).", "Our DFT code, r²SCAN single point, 2 runs (22 atoms): 7 s (5×5×5 k-mesh) and 12 s (3×3×3 k-mesh, spin-polarised) on 4 vCPUs.", "Our DFT code, r²SCAN relaxation (22 atoms, 3×3×3 k-mesh, 5 steps): 20 s on 4 vCPUs (Intel Xeon Platinum 8259CL).", "Our DFT code, r²SCAN single point with band energies, 2 runs (22 atoms, 3×3×3 k-mesh): 5 s (bands at 2 k-points) and 8 s (bands at 20 k-points) on 4 vCPUs (Intel Xeon 6975P-C)."]}}